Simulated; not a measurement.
{"formula": "Sc3MgCu2", "space_group": "P4/mmm", "property": "optical response and colour of a metal", "method": {"name": "r²SCAN", "program": "dft", "known_error": "In our tests on 21 metals, its reflectance near 633 nm missed the measured one by 4 percentage points in the median, but by 19 to 28 in copper, TiN and AuAl₂, and in an earlier test by 38 in VN."}, "notes": ["The spectrum is that of independent particles, without local fields or spin–orbit coupling. The free electrons' damping isn't calculated, but taken as 0.1 eV. The transitions between bands are smeared by 0.1 eV, and their lifetimes, which would smooth peaks and dips, are left out.", "A reflectance is a flat surface's at normal incidence, and the colour is that of its mirror reflection in daylight. They and ε are means over polarisations. The film is free-standing and has that mean ε, and the sunlight is AM1.5G. The sphere is far smaller than the wavelength, and a value for a range is a mean over photon energy.", "r²SCAN puts the filled d bands of Cu too high, so any transitions from them begin too low, in a true metal by some tenths of an eV.", "The lowest plasmon is taken as the first energy at which ε₁ rises through zero with an ε₂ under 2, or under 5 if that zero is sharp. The strongest peak of energy loss can lie far higher. Over 8 eV ε₁ often grazes zero, so the plasmon can be many eV wide, and another zero could have counted. Its energy hasn't been tested against measurement."], "values": {"unscreened_plasma_energy_of_free_electrons_eV": 4.17, "least_unscreened_plasma_energy_over_polarisations_eV": 3.68, "polarisation_of_plasmon_and_onset": "across c", "lowest_plasmon_eV": 12.69, "interband_onset_eV": null, "reflectance_percent": {"450 nm": 39, "550 nm": 55, "633 nm": 57, "650 nm": 57}, "permittivity_at_633_nm": {"ε1": -5.5, "ε2": 12}, "interband_ε2": {"0.5 eV": 62, "0.75 eV": 41, "1 eV": 25, "1.25 eV": 18, "1.5 eV": 18, "2 eV": 11, "3 eV": 7.0, "5 eV": 6.6}, "plasmonic_quality_−ε1/ε2_at_633_nm": 0.47, "colour_CIELAB": {"L*": 78, "a*": -2, "b*": 15, "C*": 15}, "sunlight_absorbed_by_an_opaque_piece_percent": 40, "daylight_through_a_10_nm_film_percent": 40, "width_of_hyperbolic_range_eV": 0.0, "absorption_of_a_small_sphere_in_water_um2_per_um3": {"400 to 700 nm": 28, "700 to 1350 nm": 6.9}, "mean_interband_ε2_from_800_to_2500_nm": 30}, "structure": {"cell": {"a": 3.247, "c": 10.912}, "sites": [["Sc", "1a", 0, 0, 0], ["Sc", "2g", 0, 0, 0.2916], ["Mg", "1d", 0.5, 0.5, 0.5], ["Cu", "2h", 0.5, 0.5, 0.1513]], "relaxed_in": "r²SCAN", "starting_structure": "a calculated one from the Alexandria database"}, "ground_state": {"method": "r²SCAN", "program": "dft", "energy_above_hull_meV_per_atom": 3, "magnetic_order": "none"}, "notes_on_the_results": {"notes": ["The free electrons' plasma energy is 4.17 eV (4.4 across c and 3.7 along c). The plasmon is given for light polarised across c, where the crystal conducts best. That polarisation's ε₁ first rises through zero at 2.99 eV, but with an ε₂ of 7.4 that is too damped to count as a plasmon. The lowest zero that is sharp, or has little loss, is the plasmon at 12.69 eV.", "Up to 8 eV, the mean ε₂ of the transitions between bands has a local peak of 11 at 5.5 eV. For light polarised across c, the ε₂ of the transitions between bands is already over 1 at 0.3 eV, the lowest energy that is looked at, so no onset is given. A clear window, in which it stays under 1 just above the plasmon, is looked for only where the plasmon lies under 5 eV.", "At 633 nm, by axis, ε is −3.6 + 12i across c and −9.4 + 12i along c. Depending on the polarisation, it reflects 52% across c and 65% along c, a contrast of 13 points.", "Between 0.5 and 5 eV, a small sphere of it in water absorbs with its most prominent peak at 4.96 eV, where its cross-section for each volume is 59 μm² per μm³ and ε is 0.03 + 7.2i for the polarisation that absorbs most. The sphere's plasmon needs ε₁ near −3.5 and a small ε₂.", "From 4.22 eV to 4.51 eV, ε₁ is negative for one polarisation and positive for another, and that is the widest of several such stretches. But to count as hyperbolic it has to be larger in size than ε₂ in both, and no such range is 0.05 eV wide. Within that stretch it comes nearest at 4.44 eV, where ε is 0.73 + 7.5i across c and −0.63 + 6.3i along c."]}, "run_times": {"this_property": ["r²SCAN single point with independent-particle optics (6 atoms, 512 k-points, 128-point k-mesh for the optics, 91 bands, k·p interpolation between the k-points): 47 s on 4 vCPUs (AMD EPYC)."]}}